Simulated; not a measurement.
{"title": "On LaF₃(0001), one La atom takes 3 acac in exchange for the surface's halide", "sort": "ligand exchange", "process": "A model of a step in thermal atomic layer etching. Materials and reagents are varied systematically, so this pair needn't be a known or workable etch.", "surface": "LaF₃(0001). The reacting atom is one of the top La atoms, chosen for its low coordination. It starts with 9 F as neighbours, of which no F is terminal.", "notation": "Each energy is that of its equation's right side less the left, so it's negative where energy is released. What isn't in square brackets is a gas. acac is acetylacetonate.", "series": [{"series": "On fluorides and fluorinated surfaces, a metal atom takes 3 acac in exchange for the surface's halide", "what_changes": "the surface", "here": "LaF₃(0001)"}, {"series": "On LaF₃(0001), one La atom takes 3 of an anionic ligand in exchange for the surface's halide", "what_changes": "the ligand", "here": "acac"}, {"series": "On LaF₃(0001), one La atom takes one acac after another", "what_changes": "their number", "here": 3}, {"series": "On fluorides and fluorinated surfaces, a metal atom takes as many acac as its valence", "what_changes": "the surface", "here": "LaF₃(0001)"}], "method": {"slab": "The slab was cut from the crystal, at r²SCAN+rVV10's lattice, as a stoichiometric and nonpolar one whose ending the learned potential PET-MAD chose. Both its sides were relaxed in r²SCAN+rVV10 before its lowest atoms were held. For this record DFT relaxed all but the 24 held atoms of the slab's 108 (La₂₇F₈₁), in a periodic cell of 12.39 by 12.39 Å at 60° (1.33 nm²) that is 30 Å high.", "dft": "Plane-wave PAW DFT in our DFT code, with a cutoff of 570 eV (around which the plane waves fade out), the Γ point alone, Gaussian smearing of 0.02 eV and a dipole correction. Each gas is one molecule in a box, at the same cutoff. Structures were converged on r²SCAN+rVV10's own forces, to 0.03 eV/Å unless a doubt says otherwise, by our optimiser, in which a learned potential only chooses the next point. Each energy is then a single point with a search for lower electronic states, magnetic ones included. The values in HSE06-D3(BJ), rev-vdW-DF2, RPBE and ωB97M-V are such single points on r²SCAN+rVV10's structures, and not those methods' own minima or saddles. RPBE has no dispersion term, so can put a state that dispersion binds, as it does a large adsorbed molecule, far too high.", "search": "Each changed surface was searched with the potential PET-MAD-S 1.6, learned from r²SCAN without spin, with D3(BJ) added, in 480 relaxations from random starts, short hot dynamics, ligands placed anew and hops of anions. Only forms in which every ligand is whole and bonded to the reacting atom, and no other metal atom has moved by over 1.6 Å, were counted. Those counts include a deeper search, from new starts and with more moves of anions, for the surface with 2 acac on its La atom and 2 F fewer, the surface with 3 acac on its La atom and 3 F fewer and the surface without its La atom and 3 F. The vacancy was also searched without the limit on moves, which gained 0.1 eV at most. More starts were then made from these states' forms and their relatives' (with other ligands, or more or fewer, on this slab or a like one), and most were first relaxed and ranked with a second learned potential. Such a start led DFT to the given form of [the surface with 2 acac on its La atom and 2 F fewer]. This record's counts and times leave out that ranking, and the starts that weren't kept. Molecules' shapes and spins were searched with the learned potential OrbMol-v2. DFT relaxed the lowest one or few of each, and its own lowest is given. A lower form may exist.", "crystal": "The bulk crystal is LaF₃ in the space group P-3c1, relaxed in r²SCAN+rVV10, with a 4×4×3 mesh of k-points."}, "known_errors": ["This sort missed our check against the temperatures at which chlorosilanes and TiCl₄ begin to etch fluoride powders, which tests only an order. Over 17 cases, the energy of an atom's whole removal from one flat face in r²SCAN+rVV10 put 28 of 38 like pairs (74%) in the measured order, where the mark was 75% and chance gives 50%. Those cases rest on seven slabs, and no other ligand or sort of surface was tested.", "A search with twice the effort and another seed led DFT to a form of one of the changed surfaces over 0.1 eV lower in 11 of 46 repeated cases (by up to 1.33 eV). Those repeats were made without any deeper search. On halides, slabs with 1.5 to 2.1 times the atoms changed 12 cases' energies by 0.076 eV on average (2.1% of their mean size), and by at most 0.22. VASP, on the same structures and where it found the same total moments, changed 26 cases' energies by 0.035 eV on average (1.3% of their mean size), and by at most 0.18. A finer k-mesh changed 24 cases' energies by 0.007 eV on average (0.2% of their mean size), and by at most 0.08.", "With two or more ligands on the atom, one search alone can miss a far lower form. ", "Molecules and crystals passed our check of the changes between like cases, against measured or tabulated enthalpies, which include the vibrations that these energies lack. r²SCAN+rVV10's mean errors, with their shares of the enthalpies' mean size, were 0.17 eV (5%) for 19 sublimations of halides, 0.10 eV (9%) for 13 gaseous dimers and adducts, 0.31 eV (33%) for 9 gas reactions that each exchange two to four F for Cl (half of it from InF₃ alone) and 0.33 eV (35%) for 4 reactions that form gaseous acetylacetonates. In the first two groups its values mostly lie above the enthalpies. On r²SCAN+rVV10's structures the four shares were 4, 8, 50 and 52% in HSE06-D3(BJ); 11, 10, 39 and 46% in rev-vdW-DF2; 43, 42, 41 and 53% in RPBE; 4, 5, 35 and 24% in ωB97M-V.", "Energies are electronic ones, extrapolated to no smearing, with no zero-point, thermal or entropy terms and no spin–orbit coupling. They hold for this slab and coverage, and the slab's size wasn't varied for this case.", "These are differences between minima. No barrier was calculated, nor any decomposition of the ligands, and each gas is the one written molecule, though some would condense or form larger ones."], "values": [{"quantity": "energy to take up the last ligand from its acid", "definition": "[the surface with 2 acac on its La atom and 2 F fewer] + Hacac → [the surface with 3 acac on its La atom and 3 F fewer] + HF", "eV": {"r²SCAN+rVV10": 0.55, "HSE06-D3(BJ)": 0.58, "rev-vdW-DF2": 0.61, "RPBE": 1.91, "ωB97M-V": 0.36}, "agreement": "The 4 methods with dispersion agree on the sign, and span 0.25 eV, or 45% of r²SCAN+rVV10's value. RPBE, without dispersion, has the same sign as r²SCAN+rVV10."}, {"quantity": "energy for the atom to leave with its ligands", "definition": "[the surface with 3 acac on its La atom and 3 F fewer] → [the surface without its La atom and 3 F] + La(acac)₃", "eV": {"r²SCAN+rVV10": 5.08, "HSE06-D3(BJ)": 4.74, "rev-vdW-DF2": 4.04, "RPBE": -0.85, "ωB97M-V": 5.38}, "agreement": "The 4 methods with dispersion agree on the sign, and span 1.34 eV, or 26% of r²SCAN+rVV10's value. RPBE, without dispersion, has the opposite sign to r²SCAN+rVV10."}, {"quantity": "energy for the atom to leave as its plain halide", "definition": "[the starting surface] → [the surface without its La atom and 3 F] + LaF₃", "eV": {"r²SCAN+rVV10": 6.3, "HSE06-D3(BJ)": 5.88, "rev-vdW-DF2": 5.32, "RPBE": 3.04, "ωB97M-V": 6.5}, "agreement": "The 4 methods with dispersion agree on the sign, and span 1.18 eV, or 19% of r²SCAN+rVV10's value. RPBE, without dispersion, has the same sign as r²SCAN+rVV10."}, {"quantity": "energy of the whole removal from this site", "definition": "[the starting surface] + 3 Hacac → [the surface without its La atom and 3 F] + La(acac)₃ + 3 HF", "eV": {"r²SCAN+rVV10": 5.66, "HSE06-D3(BJ)": 5.06, "rev-vdW-DF2": 4.88, "RPBE": 3.02, "ωB97M-V": 5.52}, "agreement": "The 4 methods with dispersion agree on the sign, and span 0.78 eV, or 14% of r²SCAN+rVV10's value. RPBE, without dispersion, has the same sign as r²SCAN+rVV10."}, {"quantity": "energy of the whole removal from the bulk crystal", "definition": "[one La atom's share of the bulk crystal] + 3 Hacac → La(acac)₃ + 3 HF", "eV": {"r²SCAN+rVV10": 3.93, "HSE06-D3(BJ)": 3.59, "rev-vdW-DF2": 3.49, "RPBE": 2.36, "ωB97M-V": 3.75}, "agreement": "The 4 methods with dispersion agree on the sign, and span 0.44 eV, or 11% of r²SCAN+rVV10's value. RPBE, without dispersion, has the same sign as r²SCAN+rVV10."}, {"quantity": "energy to take up the last ligand from another reagent", "definition": "[the surface with 2 acac on its La atom and 2 F fewer] + Sn(acac)₂ → [the surface with 3 acac on its La atom and 3 F fewer] + SnF(acac)", "eV": {"r²SCAN+rVV10": 0.33, "HSE06-D3(BJ)": 0.35, "rev-vdW-DF2": 0.35, "RPBE": 1.34, "ωB97M-V": 0.22}, "agreement": "The 4 methods with dispersion agree on the sign, and span 0.13 eV, or 39% of r²SCAN+rVV10's value. RPBE, without dispersion, has the same sign as r²SCAN+rVV10."}, {"quantity": "energy of the whole removal from this site by that reagent", "definition": "[the starting surface] + 3 Sn(acac)₂ → [the surface without its La atom and 3 F] + La(acac)₃ + 3 SnF(acac)", "eV": {"r²SCAN+rVV10": 4.98, "HSE06-D3(BJ)": 4.37, "rev-vdW-DF2": 4.09, "RPBE": 1.32, "ωB97M-V": 5.08}, "agreement": "The 4 methods with dispersion agree on the sign, and span 0.99 eV, or 20% of r²SCAN+rVV10's value. RPBE, without dispersion, has the same sign as r²SCAN+rVV10."}], "notes": ["In the search for the surface with 2 acac on its La atom and 2 F fewer, the learned potential met a form 0.16 eV below the given one, in which a ligand was no longer bonded to the reacting atom, and which DFT didn't calculate. That form was passed over, so the state may be metastable.", "In the search for the surface with 3 acac on its La atom and 3 F fewer, the learned potential met a form 0.95 eV below its own lowest, in which a ligand was no longer bonded to the reacting atom, and which DFT didn't calculate. That form was passed over, so the state may be metastable."], "states": {"about": "All of these are r²SCAN+rVV10's, unless a key names another method. An atom's number is its place in the cell, and a bonded neighbour is any atom within about 1.3 times the sum of the covalent radii. A slab's gap and edges are those of the whole thin slab at its k-points, surface states and underside included, so they aren't the material's own. Where a molecule has no bound empty level, its LUMO is a state of its box. The dipole is the whole cell's, and is positive where its positive end is on top. Numbers differ from state to state. Positions are those of the reacting atom, its ligands and their bonded neighbours, or of the atoms around a vacancy, with the vacuum along +z.", "each": [{"state": "the starting surface", "formula": "La₂₇F₈₁", "bonded_neighbours_Å": {"La27": "9 F at 2.37 to 2.97"}, "bonds_that_tie_it_to_the_surface_Å": {"La27": [2.37, 2.41, 2.42, 2.43, 2.48, 2.49, 2.51, 2.59, 2.97]}, "bader_charges_e": {"La27": 2.39}, "gap_eV": {"r²SCAN+rVV10": 6.93, "HSE06-D3(BJ)": 9.03}, "band_edges_from_the_vacuum_eV": {"r²SCAN+rVV10": {"highest_filled": -8.97, "lowest_empty": -2.04}, "HSE06-D3(BJ)": {"highest_filled": -10.04, "lowest_empty": -1.01}}, "dipole_e_Å": 0.01, "positions_Å": "La27 4.07 2.27 14.47; F65 6.55 1.16 13.26; F75 4.26 2.13 12.07; F83 3.93 4.47 13.26; F84 1.91 1.52 13.26; F85 4.13 0.00 13.67; F86 2.06 3.58 15.10; F87 6.19 3.58 14.66; F98 5.65 0.96 15.67; F99 2.54 0.83 15.67"}, {"state": "the surface with 2 acac on its La atom and 2 F fewer", "formula": "La₂₇C₁₀H₁₄O₄F₇₉", "other_starts_relaxed_by_dft_lie_higher_by_eV": [0.05, 0.05, 0.05, 0.05], "bonded_neighbours_Å": {"La27": "8 F at 2.39 to 3.04, O121 2.40, O107 2.66"}, "bonds_that_tie_it_to_the_surface_Å": {"La27": [2.39, 2.42, 2.44, 2.46, 2.49, 2.61, 2.79, 3.04]}, "ligands'_bonds_to_metal_atoms_Å": ["acac: O107–La7 2.72, O107–La27 2.66, O113–La7 2.35", "acac: O121–La27 2.40, O127–La14 2.38"], "rise_from_its_starting_place_Å": 0.05, "bader_charges_e": {"La27": 2.38, "O107": -1.27, "O113": -1.24, "O121": -1.26, "O127": -1.26, "sum over the ligands": -1.45}, "gap_eV": {"r²SCAN+rVV10": 3.7, "HSE06-D3(BJ)": 4.56}, "dipole_e_Å": 0.55}, {"state": "the surface with 3 acac on its La atom and 3 F fewer", "formula": "La₂₇C₁₅H₂₁O₆F₇₈", "other_starts_relaxed_by_dft_lie_higher_by_eV": [0.0, 0.1, 0.1], "bonded_neighbours_Å": {"La27": "O112 2.42, O120 2.67, O140 2.79, F86 2.44, F85 2.45, F83 2.50, F75 2.53, F96 2.60, F84 2.62, F65 2.75"}, "bonds_that_tie_it_to_the_surface_Å": {"La27": [2.44, 2.45, 2.5, 2.53, 2.6, 2.62, 2.75]}, "ligands'_bonds_to_metal_atoms_Å": ["acac: O106–La14 2.34, O112–La27 2.42", "acac: O120–La19 2.49, O120–La27 2.67, O126–La7 2.36", "acac: O134–La14 2.66, O134–La15 2.51, O140–La5 2.67, O140–La15 2.63, O140–La27 2.79"], "rise_from_its_starting_place_Å": 0.18, "bader_charges_e": {"La27": 2.4, "O106": -1.26, "O112": -1.26, "O120": -1.28, "O126": -1.25, "O134": -1.26, "O140": -1.28, "sum over the ligands": -2.22}, "gap_eV": {"r²SCAN+rVV10": 2.82, "HSE06-D3(BJ)": 3.61}, "band_edges_from_the_vacuum_eV": {"r²SCAN+rVV10": {"highest_filled": -5.04, "lowest_empty": -2.22}, "HSE06-D3(BJ)": {"highest_filled": -5.43, "lowest_empty": -1.83}}, "dipole_e_Å": 0.95, "positions_Å": "La5 1.99 5.95 14.39; La7 6.19 -1.41 14.54; La14 1.91 -1.11 14.58; La15 -0.05 2.49 14.39; La19 8.35 2.33 14.45; La27 4.34 2.42 14.65; F65 6.43 1.03 13.53; F75 4.32 2.11 12.15; F83 3.68 4.46 13.37; F84 2.11 1.63 13.51; F85 4.12 -0.01 14.40; F86 6.28 3.63 13.81; F96 4.75 4.72 15.78; O106 2.87 -1.06 16.71; C107 3.16 -1.04 17.94; C108 3.07 -2.36 18.65; C109 3.52 0.11 18.65; C110 3.76 1.39 18.12; C111 3.97 2.50 19.12; O112 3.81 1.68 16.89; H113 2.07 -2.79 18.51; H114 3.77 -3.05 18.17; H115 3.30 -2.30 19.72; H116 3.63 0.01 19.72; H117 4.74 2.23 19.85; H118 4.27 3.42 18.61; H119 3.04 2.69 19.66; O120 6.54 2.33 16.16; C121 6.82 2.33 17.42; C122 7.04 3.67 18.06; C123 6.96 1.18 18.19; C124 6.64 -0.13 17.76; C125 6.94 -1.30 18.66; O126 6.09 -0.38 16.66; H127 7.10 3.61 19.14; H128 6.23 4.33 17.75; H129 7.96 4.11 17.66; H130 7.30 1.30 19.21; H131 6.02 -1.85 18.83; H132 7.39 -1.01 19.61; H133 7.61 -1.97 18.11; O134 1.02 0.93 16.03; C135 0.72 1.35 17.18; C136 0.05 0.41 18.13; C137 0.94 2.69 17.58; C138 1.63 3.67 16.87; C139 1.96 4.97 17.55; O140 2.00 3.58 15.63; H141 0.24 0.66 19.17; H142 -1.03 0.51 17.95; H143 0.33 -0.61 17.90; H144 0.64 2.96 18.58; H145 2.98 5.26 17.29; H146 1.27 5.75 17.22; H147 1.88 4.90 18.64"}, {"state": "Hacac", "formula": "C₅H₈O₂", "bonded_neighbours_Å": {"H1": "O8 1.03"}, "bader_charges_e": {"H1": 0.65, "O8": -1.2}}, {"state": "HF", "formula": "HF", "bonded_neighbours_Å": {"H1": "F2 0.92"}, "bader_charges_e": {"H1": 0.72, "F2": -0.72}}, {"state": "the surface without its La atom and 3 F", "formula": "La₂₆F₇₈", "other_starts_relaxed_by_dft_lie_higher_by_eV": [0.05, 0.15], "bonded_neighbours_Å": {"F82": "La15 2.37, La26 2.47, La14 2.67", "F73": "La25 2.37, La26 2.58, La24 2.66", "F81": "La5 2.45, La24 2.46, La22 2.61", "F94": "La7 2.43, La19 2.55, La25 2.61", "F84": "La19 2.33, La22 2.37", "F83": "La7 2.31, La14 2.42", "F95": "La14 2.32, La15 2.37", "La15": "8 F at 2.37 to 2.96"}, "gap_eV": {"r²SCAN+rVV10": 6.39, "HSE06-D3(BJ)": 8.53}, "dipole_e_Å": 0.2, "positions_Å": "La15 0.14 2.26 14.46; F73 4.30 2.24 11.92; F81 4.04 4.77 13.41; F82 2.01 1.29 13.35; F83 4.10 -0.75 15.29; F84 -5.83 3.83 15.07; F94 6.53 1.07 13.49; F95 1.17 0.60 15.81"}, {"state": "La(acac)₃", "formula": "LaC₁₅H₂₁O₆", "bonded_neighbours_Å": {"La1": "O2 2.40, O36 2.40, O16 2.40, O30 2.40, O22 2.40, O8 2.40"}, "bader_charges_e": {"La1": 2.3, "O2": -1.26, "O8": -1.26, "O16": -1.26, "O22": -1.26, "O30": -1.26, "O36": -1.26}, "homo_lumo_gap_eV": {"r²SCAN+rVV10": 3.62, "HSE06-D3(BJ)": 4.46}, "positions_Å": "La1 11.56 11.11 11.61; O2 12.42 11.18 9.37; C3 12.72 10.37 8.45; C4 13.21 10.98 7.16; C5 12.63 8.97 8.56; C6 12.18 8.30 9.70; C7 12.14 6.79 9.70; O8 11.80 8.87 10.77; H9 13.47 10.23 6.41; H10 14.07 11.60 7.37; H11 12.43 11.63 6.76; H12 12.92 8.38 7.70; H13 12.76 6.42 10.51; H14 12.47 6.36 8.76; H15 11.12 6.47 9.91; O16 9.81 10.45 13.12; C17 8.57 10.67 13.28; C18 7.92 9.97 14.44; C19 7.80 11.51 12.46; C20 8.31 12.22 11.36; C21 7.38 13.09 10.56; O22 9.51 12.17 10.96; H23 8.43 10.24 15.36; H24 6.86 10.20 14.53; H25 8.04 8.89 14.31; H26 6.76 11.63 12.70; H27 7.77 14.11 10.57; H28 7.39 12.76 9.52; H29 6.36 13.09 10.94; O30 12.58 13.21 12.19; C31 13.49 13.63 12.96; C32 13.76 15.11 12.92; C33 14.25 12.83 13.82; C34 14.10 11.44 13.94; C35 14.96 10.68 14.90; O36 13.27 10.75 13.27; H37 14.01 15.40 11.90; H38 14.55 15.42 13.59; H39 12.84 15.64 13.18; H40 14.99 13.30 14.44; H41 15.54 9.93 14.35; H42 14.33 10.13 15.60; H43 15.64 11.32 15.46"}, {"state": "LaF₃", "formula": "LaF₃", "bonded_neighbours_Å": {"La1": "F2 2.10, F3 2.10, F4 2.10"}, "bader_charges_e": {"La1": 2.24, "F4": -0.75}}, {"state": "Sn(acac)₂", "formula": "SnC₁₀H₁₄O₄", "bonded_neighbours_Å": {"Sn1": "O8 2.15, O22 2.15, O2 2.26, O16 2.26"}, "bader_charges_e": {"Sn1": 1.45, "O22": -1.25}}, {"state": "SnF(acac)", "formula": "SnC₅H₇O₂F", "bonded_neighbours_Å": {"Sn1": "F2 1.96, O9 2.13, O3 2.13"}, "bader_charges_e": {"Sn1": 1.44, "F2": -0.76, "O9": -1.25}}]}, "run_times": ["r²SCAN+rVV10 relaxation in our DFT code, with the learned potential PET-MAD choosing the steps, 16 runs (104 to 147 atoms): 36 to 570 s each on 16 vCPUs (AMD EPYC, Intel Xeon, Intel Xeon Platinum 8488C).", "r²SCAN+rVV10 single point in our DFT code, with a search for lower electronic states, 16 runs (104 to 147 atoms): 54 to 189 s each on 16 vCPUs (AMD EPYC, AMD EPYC 9755, Intel Xeon).", "search for low forms with the learned potential PET-MAD and D3(BJ), 9 runs (104 to 147 atoms): 1,548 to 4,854 s each on 16 vCPUs (AMD EPYC, Intel Xeon).", "search for low forms with the learned potential PET-MAD and D3(BJ) (108 atoms): 1,878 s on 32 vCPUs (AMD EPYC).", "rev-vdW-DF2 single point in our DFT code, with a search for lower electronic states, 5 runs (104 to 147 atoms): 42 to 139 s each on 16 vCPUs (AMD EPYC, AMD EPYC 9755).", "RPBE single point in our DFT code, with a search for lower electronic states, 5 runs (104 to 147 atoms): 34 to 133 s each on 16 vCPUs (AMD EPYC, AMD EPYC 9755).", "HSE06-D3(BJ) single point in our DFT code, with a search for lower electronic states, 3 runs (104 to 134 atoms): 15 to 23 s each on one H100.", "ωB97M-V single point in our DFT code, with a search for lower electronic states, 4 runs (104 to 147 atoms): 33 to 47 s each on one H200.", "ωB97M-V single point in our DFT code, with a search for lower electronic states (134 atoms): 49 s on one H100.", "HSE06-D3(BJ) single point in our DFT code, with a search for lower electronic states, 2 runs (104 to 147 atoms): 16 to 26 s each on one H200.", "search for a molecule's low forms with the learned potential OrbMol-v2, 6 runs (2 to 43 atoms): 16 to 932 s each on 8 vCPUs (AMD EPYC).", "r²SCAN+rVV10 relaxation of a molecule in our DFT code, with the learned potential OrbMol-v2 choosing the steps, 6 runs (2 to 43 atoms): 12 to 823 s each on 16 vCPUs (AMD EPYC).", "r²SCAN+rVV10 single point of a molecule in our DFT code, with a search for lower electronic states, 4 runs (2 to 16 atoms): 30 to 53 s each on 8 vCPUs (AMD EPYC).", "rev-vdW-DF2 single point of a molecule in our DFT code, with a search for lower electronic states, 4 runs (2 to 16 atoms): 18 to 34 s each on 8 vCPUs (AMD EPYC).", "RPBE single point of a molecule in our DFT code, with a search for lower electronic states, 4 runs (2 to 16 atoms): 9 to 20 s each on 8 vCPUs (AMD EPYC).", "HSE06-D3(BJ) single point of a molecule in our DFT code, with a search for lower electronic states, 4 runs (15 to 43 atoms): 13 to 21 s each on one H200.", "ωB97M-V single point of a molecule in our DFT code, with a search for lower electronic states, 4 runs (15 to 43 atoms): 21 to 51 s each on one H200.", "HSE06-D3(BJ) single point of a molecule in our DFT code, with a search for lower electronic states, 2 runs (2 to 4 atoms): 19 to 27 s each on 8 vCPUs (AMD EPYC).", "ωB97M-V single point of a molecule in our DFT code, with a search for lower electronic states, 2 runs (2 to 4 atoms): 66 to 84 s each on 8 vCPUs (AMD EPYC).", "r²SCAN+rVV10 single point of a molecule in our DFT code, with a search for lower electronic states, 2 runs (29 to 43 atoms): 47 to 153 s each on 16 vCPUs (AMD EPYC).", "rev-vdW-DF2 single point of a molecule in our DFT code, with a search for lower electronic states, 2 runs (29 to 43 atoms): 32 to 80 s each on 16 vCPUs (AMD EPYC).", "RPBE single point of a molecule in our DFT code, with a search for lower electronic states, 2 runs (29 to 43 atoms): 17 to 79 s each on 16 vCPUs (AMD EPYC).", "r²SCAN+rVV10 single point of the bulk crystal in our DFT code, with a search for lower electronic states (24 atoms): 11 s on 16 vCPUs (AMD EPYC).", "rev-vdW-DF2 single point of the bulk crystal in our DFT code, with a search for lower electronic states (24 atoms): 9 s on 16 vCPUs (AMD EPYC).", "RPBE single point of the bulk crystal in our DFT code, with a search for lower electronic states (24 atoms): 9 s on 16 vCPUs (AMD EPYC).", "HSE06-D3(BJ) single point of the bulk crystal in our DFT code, with a search for lower electronic states (24 atoms): 364 s on 16 vCPUs (AMD EPYC).", "ωB97M-V single point of the bulk crystal in our DFT code, with a search for lower electronic states (24 atoms): 36 s on one H200."]}